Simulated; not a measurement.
{"material": "amorphous Pr₀.₆Ge₀.₄O₁.₇ on GaN", "family": "amorphous insulators on GaN and silicon carbide", "design": {"channel": "GaN", "host": "Pr", "guest": "Ge", "share": 0.4, "nitrogen": 0}, "what": "one cell of amorphous Pr₀.₆Ge₀.₄O₁.₇", "formula": "Pr22Ge15O63", "method": "Quenched from the melt with the learned potential PET-MAD, which also gave the vibrations, and relaxed with its cell in r²SCAN (our DFT code). The gap with vibrations is from one snapshot, so its difference from the gap at rest is noisy. A gap is at Γ. It passes over one filled level for every 20 anions, and up to as many empty ones that are spread over fewer than ten atoms. The optical permittivity is from r²SCAN in VASP.", "check_against_measurements": {"summary": "Barriers for holes were compared with 18 photoemission values from three groups, mostly of simple oxides on GaN. A change of insulator within one group's values was 0.63 eV off, against 1.03 eV for predicting no change, but among the metal oxides alone it was hardly better than predicting no change. Barriers for electrons failed the same check (1.6 eV off, no better than no change), and oxynitrides, the interface's own dipole and the other properties are unchecked.", "properties": {"barrier for holes": {"bar": "missed, with an error in a change of 0.63 eV, where 0.5 was allowed and predicting no change gives 1.03", "least_change_taken_as_resolved": "0.65 eV"}}, "failed": {"barrier for electrons": "an error in a change of 1.63 eV, against a bar of 0.50 and 1.60 for predicting no change"}}, "known_limit": "Against 12 measured cases on GaN and SiC, ten of this method's conduction edges were within about 0.8 eV, as often high as low. MgO's was about 3 eV too low, and that of an oxide of Al and Ti 1.5 eV too high. So a change in the barrier for electrons between insulators was no better than predicting none. Where our DFT code holds a lanthanide's 4f shell in the core, it uses pslibrary's PAW files with an added f projector. That projector was set by agreement with VASP, so a repeat in VASP isn't wholly independent.", "caveats": ["The learned potential treated Pr as La. DFT has Pr with its 4f shell in the core, so the edges leave out any 4f levels.", "By our own rule, a cell is partly crystallised if its cations' strongest Bragg peak is over half a perfect crystal's. Glassy ones have 0.15 to 0.4 of it, and some lie between.", "The hybrid's gaps of these glasses can miss those of real films by about 2 eV either way. Silica's is 9.9 eV against a measured 8.9 (Afanas'ev and Stesmans, 2000), and MgO's barriers on GaN are 2.3 eV for holes and 0.1 for electrons, against a measured 1.2 and 2.8 (Supardan and colleagues, 2019)."], "quench_ps": 14.1, "partly_crystallised": false, "density_g_cm3": 5.712, "optical_permittivity_zz": 3.703, "gap_ev": {"r2scan": 3.794, "hse06": 4.848, "dielectric_dependent_pbe0": 5.774, "dielectric_dependent_pbe0_with_vibrations": 5.304}, "cations": {"Ge": {"anions_around": 4.2, "median_bond_angstrom": 1.767}, "Pr": {"anions_around": 7.273, "median_bond_angstrom": 2.494}}, "largest_force_left_ev_angstrom": 0.056, "structure_from_learned_potential": {"lattice_angstrom": [[11.558, 0.0, 0.0], [0.0, 11.558, 0.0], [0.0, 0.0, 11.558]], "sites_fractional": [["O", 0.1344, 0.0286, 0.7892], ["Pr", 0.596, 0.3708, 0.558], ["O", 0.8388, 0.5706, 0.3795], ["O", 0.8608, 0.9761, 0.0709], ["Pr", 0.699, 0.6839, 0.5838], ["Pr", 0.0172, 0.8866, 0.4681], ["O", 0.1034, 0.7793, 0.8272], ["Pr", 0.9554, 0.3846, 0.3557], ["O", 0.5664, 0.424, 0.9294], ["O", 0.4984, 0.6836, 0.6105], ["Ge", 0.1157, 0.1767, 0.8236], ["O", 0.4576, 0.2065, 0.8996], ["O", 0.6779, 0.589, 0.1915], ["O", 0.6792, 0.8822, 0.1817], ["O", 0.9052, 0.4509, 0.1752], ["Ge", 0.1174, 0.6054, 0.4737], ["Ge", 0.7681, 0.9193, 0.7064], ["Pr", 0.5029, 0.1339, 0.7156], ["O", 0.5791, 0.2244, 0.1227], ["Pr", 0.4226, 0.647, 0.4323], ["O", 0.898, 0.8622, 0.2897], ["O", 0.3075, 0.8097, 0.3961], ["Pr", 0.4789, 0.2542, 0.3002], ["Ge", 0.2644, 0.4665, 0.1837], ["O", 0.4074, 0.4139, 0.1794], ["O", 0.004, 0.1586, 0.9255], ["O", 0.8523, 0.9492, 0.8278], ["O", 0.2328, 0.1793, 0.939], ["O", 0.6597, 0.8201, 0.7536], ["Pr", 0.4425, 0.767, 0.7755], ["Pr", 0.017, 0.3212, 0.0571], ["O", 0.4304, 0.3936, 0.4408], ["Ge", 0.7021, 0.5267, 0.3276], ["O", 0.4158, 0.0519, 0.0699], ["O", 0.5265, 0.7697, 0.9578], ["O", 0.904, 0.054, 0.503], ["O", 0.8278, 0.2553, 0.0335], ["O", 0.8631, 0.3038, 0.5325], ["O", 0.8698, 0.7392, 0.9896], ["Pr", 0.7107, 0.3854, 0.097], ["Pr", 0.8057, 0.1681, 0.8555], ["Ge", 0.5608, 0.8632, 0.2812], ["Ge", 0.5307, 0.1373, 0.0121], ["O", 0.0543, 0.2219, 0.2366], ["O", 0.4655, 0.7627, 0.2214], ["O", 0.7, 0.0504, 0.6714], ["Pr", 0.3579, 0.3771, 0.8739], ["O", 0.1288, 0.5552, 0.7533], ["Pr", 0.3431, 0.9922, 0.4557], ["Pr", 0.4949, 0.6124, 0.0648], ["O", 0.1758, 0.9387, 0.5837], ["O", 0.6165, 0.82, 0.4175], ["O", 0.6815, 0.3749, 0.3142], ["O", 0.7733, 0.0831, 0.2907], ["O", 0.0432, 0.4788, 0.5148], ["O", 0.9026, 0.6408, 0.7562], ["O", 0.1535, 0.3177, 0.7778], ["Pr", 0.6898, 0.0296, 0.46], ["Ge", 0.6784, 0.4283, 0.8206], ["O", 0.8262, 0.8533, 0.5834], ["O", 0.0535, 0.7093, 0.5779], ["O", 0.5509, 0.1734, 0.5019], ["Ge", 0.2608, 0.9975, 0.6984], ["O", 0.7294, 0.5591, 0.9269], ["O", 0.6475, 0.2845, 0.7504], ["Pr", 0.2384, 0.8139, 0.2117], ["O", 0.2863, 0.1936, 0.3654], ["Ge", 0.0528, 0.6817, 0.7267], ["Pr", 0.698, 0.8626, 0.9688], ["O", 0.2044, 0.427, 0.0452], ["O", 0.0819, 0.219, 0.4731], ["O", 0.2061, 0.9495, 0.0448], ["O", 0.5069, 0.0011, 0.3207], ["O", 0.6345, 0.059, 0.9342], ["Pr", 0.0202, 0.9174, 0.9587], ["O", 0.9862, 0.5249, 0.954], ["O", 0.0819, 0.7492, 0.0999], ["Ge", 0.2978, 0.0439, 0.9715], ["O", 0.3011, 0.1369, 0.6437], ["Pr", 0.1736, 0.6191, 0.9636], ["O", 0.3481, 0.9776, 0.8412], ["O", 0.1657, 0.443, 0.2945], ["O", 0.3651, 0.5922, 0.9004], ["O", 0.6728, 0.5122, 0.6929], ["O", 0.1466, 0.0033, 0.3383], ["Pr", 0.9238, 0.6693, 0.1991], ["Ge", 0.1408, 0.1549, 0.3382], ["Pr", 0.2738, 0.3445, 0.5448], ["Ge", 0.8144, 0.9644, 0.2127], ["O", 0.6122, 0.5596, 0.4447], ["Ge", 0.952, 0.183, 0.5552], ["O", 0.2566, 0.5683, 0.512], ["O", 0.3999, 0.9308, 0.6434], ["O", 0.2909, 0.6184, 0.1537], ["O", 0.9795, 0.1947, 0.7043], ["O", 0.8287, 0.3819, 0.8307], ["Ge", 0.8695, 0.61, 0.909], ["O", 0.0793, 0.6898, 0.3531], ["Pr", 0.9783, 0.4168, 0.7075], ["O", 0.4185, 0.3455, 0.6826]]}, "structure_after_r2scan": {"lattice_angstrom": [[11.483, 0.033, -0.067], [0.033, 11.428, 0.259], [-0.067, 0.259, 11.521]], "sites_fractional": [["O", 0.135, 0.0287, 0.7925], ["Pr", 0.5972, 0.3727, 0.556], ["O", 0.8422, 0.5678, 0.3721], ["O", 0.8626, 0.9665, 0.0726], ["Pr", 0.6969, 0.6874, 0.5847], ["Pr", 0.0134, 0.8924, 0.4681], ["O", 0.0979, 0.7793, 0.8272], ["Pr", 0.9632, 0.3894, 0.3532], ["O", 0.567, 0.4174, 0.9253], ["O", 0.4994, 0.6848, 0.6115], ["Ge", 0.1181, 0.177, 0.8273], ["O", 0.4554, 0.2043, 0.8993], ["O", 0.674, 0.591, 0.186], ["O", 0.6737, 0.8851, 0.1803], ["O", 0.9033, 0.4559, 0.1689], ["Ge", 0.1198, 0.6102, 0.4754], ["Ge", 0.7684, 0.9177, 0.709], ["Pr", 0.5002, 0.1341, 0.7167], ["O", 0.5763, 0.2229, 0.1248], ["Pr", 0.4239, 0.6435, 0.4366], ["O", 0.8936, 0.8595, 0.2957], ["O", 0.3053, 0.8091, 0.4011], ["Pr", 0.4829, 0.2529, 0.3033], ["Ge", 0.2648, 0.4614, 0.1875], ["O", 0.4098, 0.4139, 0.1778], ["O", 0.0051, 0.157, 0.9279], ["O", 0.8531, 0.9493, 0.8294], ["O", 0.2352, 0.1768, 0.9414], ["O", 0.6633, 0.8138, 0.7593], ["Pr", 0.4465, 0.7666, 0.7792], ["Pr", 0.0078, 0.3224, 0.0515], ["O", 0.4327, 0.404, 0.4333], ["Ge", 0.7026, 0.5267, 0.3249], ["O", 0.4224, 0.0427, 0.0719], ["O", 0.5266, 0.7724, 0.9639], ["O", 0.9016, 0.0594, 0.5049], ["O", 0.8197, 0.2533, 0.0312], ["O", 0.8632, 0.3114, 0.526], ["O", 0.8662, 0.7307, 0.9863], ["Pr", 0.7052, 0.3854, 0.0973], ["Pr", 0.8059, 0.1661, 0.8544], ["Ge", 0.5575, 0.8679, 0.2826], ["Ge", 0.5331, 0.1364, 0.0142], ["O", 0.0523, 0.2304, 0.2354], ["O", 0.4635, 0.761, 0.2311], ["O", 0.6949, 0.049, 0.672], ["Pr", 0.3605, 0.3808, 0.8645], ["O", 0.1345, 0.5576, 0.7538], ["Pr", 0.3398, 0.9905, 0.4575], ["Pr", 0.4871, 0.6144, 0.0745], ["O", 0.1743, 0.9386, 0.5884], ["O", 0.6221, 0.8272, 0.4193], ["O", 0.6768, 0.3745, 0.3145], ["O", 0.7721, 0.0836, 0.2882], ["O", 0.0459, 0.4804, 0.5137], ["O", 0.9013, 0.64, 0.7504], ["O", 0.1565, 0.3194, 0.7756], ["Pr", 0.6888, 0.0288, 0.4619], ["Ge", 0.6813, 0.4228, 0.8182], ["O", 0.8245, 0.8569, 0.5844], ["O", 0.0534, 0.7127, 0.5749], ["O", 0.551, 0.1751, 0.4997], ["Ge", 0.2593, 0.9992, 0.7001], ["O", 0.7326, 0.5464, 0.9251], ["O", 0.6496, 0.28, 0.749], ["Pr", 0.2326, 0.808, 0.216], ["O", 0.2882, 0.1938, 0.3647], ["Ge", 0.0528, 0.6832, 0.7256], ["Pr", 0.6997, 0.8625, 0.9703], ["O", 0.1994, 0.4243, 0.0526], ["O", 0.0826, 0.2218, 0.4715], ["O", 0.2088, 0.9446, 0.0491], ["O", 0.5029, 0.0059, 0.3218], ["O", 0.6373, 0.06, 0.9362], ["Pr", 0.0225, 0.9148, 0.9585], ["O", 0.9908, 0.5174, 0.9431], ["O", 0.0779, 0.7477, 0.0949], ["Ge", 0.3028, 0.0392, 0.9741], ["O", 0.2987, 0.1404, 0.6401], ["Pr", 0.171, 0.6177, 0.9655], ["O", 0.3497, 0.9749, 0.8435], ["O", 0.1761, 0.4382, 0.3073], ["O", 0.3641, 0.5955, 0.9008], ["O", 0.6749, 0.5103, 0.6886], ["O", 0.1447, 0.0059, 0.3406], ["Pr", 0.9166, 0.6752, 0.1969], ["Ge", 0.1406, 0.1593, 0.3378], ["Pr", 0.2735, 0.3453, 0.5341], ["Ge", 0.8108, 0.9648, 0.213], ["O", 0.6185, 0.564, 0.4427], ["Ge", 0.9512, 0.1877, 0.5555], ["O", 0.2583, 0.5668, 0.5177], ["O", 0.402, 0.9347, 0.6469], ["O", 0.2885, 0.6176, 0.155], ["O", 0.9794, 0.198, 0.7042], ["O", 0.8332, 0.3764, 0.8247], ["Ge", 0.8697, 0.6044, 0.9045], ["O", 0.082, 0.693, 0.3485], ["Pr", 0.9837, 0.418, 0.7053], ["O", 0.4219, 0.3459, 0.678]]}, "run_times": ["r²SCAN and HSE06 on the channel's crystal in our DFT code (4 atoms): 11 s on 16 vCPUs (Intel Xeon).", "melt, quench and vibrations of the glass with PET-MAD, 6 runs (100 atoms): 1,585 to 2,849 s each on 4 vCPUs (AMD EPYC).", "r²SCAN relaxation of the glass in our DFT code, 6 runs (100 atoms): 306 to 564 s each on 16 vCPUs (Intel Xeon).", "levels of the glass in our DFT code, once with HSE06 and twice with dielectric-dependent PBE0, 6 runs (100 atoms): 336 to 656 s each on 16 vCPUs (Intel Xeon).", "melt and quench of the insulator on the channel with PET-MAD, 10 runs (285 atoms): 837 to 1,664 s each on 16 vCPUs (AMD EPYC, Intel Xeon).", "r²SCAN relaxation of the stack in our DFT code, 10 runs (375 atoms): 678 to 1,646 s each on 16 vCPUs (Intel Xeon)."]}